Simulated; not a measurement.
{"formula": "HgPaCl4", "space_group": "Imma", "property": "electric field gradients and quadrupole couplings", "method": {"name": "r²SCAN+rVV10", "program": "dft", "known_error": "These runs use the DFT code's usual PAW data, as the ground state did."}, "notes": ["The gradients are for atoms at rest. Vzz is the tensor's principal value of largest size. A coupling is the size of eQVzz/h, for the isotope's tabulated quadrupole moment Q (Stone, IAEA, INDC(NDS)-0833, 2021). A site's number counts its element's sites in the structure's order.", "Spin–orbit coupling is left out, which can move the gradients at and beside Hg and Pa. In our tests it moved some heavy elements' by next to nothing, and Bi's in Bi₂Se₃ by over half.", "We haven't compared a gradient at Hg with measurement, so the known error doesn't cover it.", "The gradients are those of the magnetic state, whose order, uneven filling of the orbitals or slight distortion can give a site a gradient or an asymmetry that the structure's symmetry forbids. Where it makes a site's atoms differ, the largest is given. An NQR line leaves out the hyperfine field of that order, which would split it.", "The remaining notes are on the crystal's structure and ground state.", "Few compounds of Pa have been made, so a missing competing phase is likelier than usual.", "A partly filled 5f shell has several states in r²SCAN, and a calculation can end in one that is up to 0.1 eV per atom above the lowest, with another gap and another ranking of the magnetic orders.", "r²SCAN puts the filled 5f levels of protactinium too high and the empty ones too low, so the real gap may be much wider than r²SCAN's, as it was by 1.5 to 2 eV in our tests of three dioxides.", "With spin–orbit coupling a gap in r²SCAN+rVV10 is usually too narrow, so it needn't be nearer the real one than the gap without.", "r²SCAN+rVV10 can choose the wrong magnetic order, or give one to a crystal that really has none."], "caution": "The crystal's structure or ground state is in some doubt; see the notes after the results.", "values": {"sites": {"Hg": {"Vzz_1e21_V_per_m2": -2.51, "asymmetry": 0.28, "Vzz_axis": "along a (towards a neighbouring Hg)", "isotope": "201Hg", "quadrupole_coupling_size_MHz": 23.5, "highest_NQR_line_MHz": 11.9}, "Pa": {"Vzz_1e21_V_per_m2": null}, "Cl1": {"Vzz_1e21_V_per_m2": 5.72, "asymmetry": 0.38, "isotope": "35Cl", "quadrupole_coupling_size_MHz": 11.3, "highest_NQR_line_MHz": 5.79}, "Cl2": {"Vzz_1e21_V_per_m2": 1.53, "asymmetry": 0.6, "isotope": "35Cl", "quadrupole_coupling_size_MHz": 3.02, "highest_NQR_line_MHz": 1.6}}}, "structure": {"cell": {"a": 7.54, "b": 17.322, "c": 6.196}, "sites": [["Hg", "4e", 0, 0.25, 0.2683], ["Pa", "4a", 0, 0, 0], ["Cl", "8g", 0.25, 0.0709, 0.25], ["Cl", "8h", 0, 0.1168, 0.7537]], "relaxed_in": "r²SCAN+rVV10", "starting_structure": "a calculated one from the Alexandria database"}, "ground_state": {"method": "r²SCAN+rVV10", "program": "dft", "energy_above_hull_meV_per_atom": 161, "magnetic_order": "ferromagnetic", "kind_of_order_is_decided_in_this_method": false}, "notes_on_the_results": {"notes": ["In 10²¹ V/m², Vzz comes out as −42.3 (asymmetry 0.11) at Pa. That isn't given as a value, since the f shell may be partly filled, and this calculation can't be relied on for which of its orbitals are filled.", "The remaining notes are on the crystal's structure and ground state.", "The crystal's relaxation began in space group C2/c with 12 atoms in the primitive cell, and ended within 0.03 Å of the higher symmetry of space group Imma.", "The crystal's strongest bonds, judged by their lengths, formed layers before its relaxation, and now form a three-dimensional network.", "The ground state's moments on protactinium are the spins alone, without the orbital moments that spin–orbit coupling brings. The real moments on protactinium, and their order, may be quite different, or they may vanish.", "The magnetic order is undecided, since the lowest states are too close to rank with confidence."]}, "run_times": {"this_property": ["r²SCAN+rVV10 single point with electric field gradients (12 atoms, 100 k-points, spin-polarised): 2.7 min on 4 vCPUs (Intel Xeon)."]}}